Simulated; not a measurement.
{"formula": "C14H22CoN4O12", "space_group": "P-1", "property": "relaxed structure and formation energy", "method": {"name": "r²SCAN+rVV10", "program": "dft", "known_error": "On molecular and organic crystals with hydrogen in our tests, none with a Hubbard U, it put 14 formation energies 0.1 eV per atom below their measured enthalpies, and made volumes 5% too small, on average. Its competing phases and elements may have used any of our builds. Put on one zero, their energies agreed within 0.13 meV per atom in nine of ten, but about one magnetic run in fifty ended in another state."}, "notes": ["The hull is built from a list of measured and predicted phases of these elements, in the same method. Most of those were relaxed by a learned potential and then loosely by DFT, which in a few left the potential's cell as it was.", "In our tests the cohesive energies of 22 transition metals missed by 0.4 eV per atom on average, and a compound carries its elements' errors in proportion.", "The formation energy leaves out zero-point energy, which matters with so much hydrogen, and in our tests those of compounds rich in N–H bonds lay 0.06 to 0.19 eV per atom below their measured enthalpies.", "The cohesive energy is relative to free atoms, and not to free molecules.", "An organic compound can lie far above the hull and still keep, since its bonds change only over high barriers.", "The groups are judged by their atoms' distances, and leave out bonds to metals.", "A label such as N1 counts that element's sites, in the structure's order.", "The formation energy is relative to N₂ molecules, H₂ molecules, ferromagnetic fcc Co (lower in r²SCAN+rVV10 than its usual form), graphite and O₂ molecules.", "Our list of phases has no other structure of this formula, so none was compared.", "Without a U, the gap in r²SCAN+rVV10 of a compound with moments on an open d shell can be several times too narrow.", "r²SCAN+rVV10 can choose the wrong magnetic order, or give one to a crystal that really has none."], "caution": "Some of these results are doubtful; see the notes after them.", "values": {"formation_energy_eV_per_atom": -0.634, "energy_above_hull_meV_per_atom": 113, "cohesive_energy_eV_per_atom": 4.74, "band_gap_eV": 2.05, "gap_is_direct": true, "least_direct_gap_eV": 2.05, "density_g_per_cm3": 1.77, "volume_Å3_per_atom": 8.81, "magnetic_order": "ferromagnetic", "kind_of_order_is_decided_in_this_method": false, "net_moment_μB_per_formula_unit": 3.0, "covalent_groups_of_non_metals_per_formula_unit": {"C7H7N2O4": 2, "H2O": 4}, "dimensions_of_bonding": 0, "is_polar": false, "nearest_neighbours_Å": {"H–O": 0.97, "N–H": 1.04, "H–C": 1.09, "C–O": 1.24, "N–C": 1.33, "Co–O": 2.02}, "neighbours": {"N1": "2 C at 1.33 and 1.37 Å (106° apart) and 1 Co at 2.09 Å", "N2": "1 H at 1.04 Å and 2 C at 1.35 and 1.36 Å (C–N–C 109°)", "H1, H2, H7, H8 and H11": "1 C at 1.09 Å", "H3 and H10": "1 O at 0.97 Å, facing 1 O at 1.88 to 1.97 Å (O–H···O 148 to 161°)", "H4": "1 O at 1.06 Å, facing 1 O at 1.43 Å (O–H···O 175°)", "H5 and H9": "1 O at 0.98 to 0.99 Å, facing 1 O at 1.70 to 1.73 Å (O–H···O 166 to 167°)", "H6": "1 N at 1.04 Å, facing 1 O at 1.69 Å (N–H···O 167°)", "Co": "4 O (2 at 2.02 and 2 at 2.18 Å) and 2 N at 2.09 Å [CoO₄N₂ octahedron, angles 78 to 102°]", "C1 and C7": "2 O at 1.24 to 1.30 Å (122 to 125° apart) and 1 C at 1.46 to 1.47 Å", "C2 and C5": "1 N at 1.36 to 1.37 Å and 2 C at 1.38 to 1.47 Å", "C3": "2 H at 1.09 Å (108° apart) and 2 C at 1.48 and 1.53 Å (C–C–C 111°)", "C4": "2 N at 1.33 and 1.35 Å and 1 C at 1.48 Å", "C6": "3 H at 1.09 Å and 1 C at 1.53 Å", "O1": "1 C at 1.24 Å and 1 Co at 2.18 Å (C–O–Co 114°)", "O2": "1 H at 1.06 Å and 1 C at 1.30 Å", "O3": "2 H at 0.98 and 0.99 Å (111° apart) and 1 Co at 2.02 Å", "O4 and O6": "1 C at 1.24 to 1.28 Å", "O5": "2 H at 0.97 Å (104° apart)"}, "lowest_mixture_of_other_formulas": [{"formula": "(NH4)4(CO3)(HCO3)2·H2O", "space_group": "Fmm2", "share_of_atoms": 0.582, "formation_energy_eV_per_atom": -0.915, "structure_is_from": "the Materials Project"}, {"formula": "C", "share_of_atoms": 0.211}, {"formula": "(NH4)2CO3·H2O", "space_group": "Pnma", "share_of_atoms": 0.107, "formation_energy_eV_per_atom": -0.855, "structure_is_from": "OQMD"}, {"formula": "H2O", "space_group": "R-3", "share_of_atoms": 0.057, "formation_energy_eV_per_atom": -1.067, "structure_is_from": "the Materials Project"}, {"formula": "Co3O4", "space_group": "Fd-3m", "share_of_atoms": 0.044, "formation_energy_eV_per_atom": -1.409, "structure_is_from": "the Materials Project"}], "energy_above_that_mixture_meV_per_atom": 113}, "structure": {"cell": {"a": 6.802, "b": 8.727, "c": 9.071, "alpha": 65.7, "beta": 87.14, "gamma": 72.75}, "sites": [["N", "2i", 0.1317, 0.8458, 0.874], ["N", "2i", 0.2734, 0.7005, 0.7276], ["H", "2i", 0.0298, 0.123, 0.5717], ["H", "2i", 0.2106, 0.0064, 0.4792], ["H", "2i", 0.2087, 0.6773, 0.3752], ["H", "2i", 0.2376, 0.3733, 0.1679], ["H", "2i", 0.3199, 0.0831, 0.079], ["H", "2i", 0.3142, 0.6761, 0.6255], ["H", "2i", 0.311, 0.1401, 0.7229], ["H", "2i", 0.3385, 0.2311, 0.5123], ["H", "2i", 0.4012, 0.8777, 0.1066], ["H", "2i", 0.4443, 0.6342, 0.3884], ["H", "2i", 0.4992, 0.017, 0.6395], ["Co", "1a", 0, 0, 0], ["C", "2i", 0.1293, 0.6156, 0.1376], ["C", "2i", 0.1765, 0.669, 0.9687], ["C", "2i", 0.1843, 0.0304, 0.5887], ["C", "2i", 0.1915, 0.8618, 0.7282], ["C", "2i", 0.2666, 0.5754, 0.8786], ["C", "2i", 0.3439, 0.1094, 0.6177], ["C", "2i", 0.3512, 0.3845, 0.924], ["O", "2i", 0.0499, 0.7326, 0.1861], ["O", "2i", 0.1716, 0.4492, 0.2333], ["O", "2i", 0.2845, 0.9877, 0.0667], ["O", "2i", 0.3285, 0.283, 0.069], ["O", "2i", 0.3239, 0.6572, 0.447], ["O", "2i", 0.4406, 0.3331, 0.8221]], "relaxed_in": "r²SCAN+rVV10", "before_relaxation": {"source": "a measured one from the Crystallography Open Database", "space_group": "P-1", "cell": {"a": 7.148, "b": 8.884, "c": 9.346, "alpha": 66.04, "beta": 88.45, "gamma": 70.88}, "sites": [["N", "2i", 0.1366, 0.8492, 0.874], ["N", "2i", 0.2743, 0.703, 0.7347], ["H", "2i", 0.053, 0.1169, 0.5782], ["H", "2i", 0.2072, 0.0079, 0.503], ["H", "2i", 0.243, 0.619, 0.46], ["H", "2i", 0.277, 0.334, 0.122], ["H", "2i", 0.309, 0.056, 0.098], ["H", "2i", 0.311, 0.679, 0.654], ["H", "2i", 0.3166, 0.1272, 0.7146], ["H", "2i", 0.3279, 0.2097, 0.5325], ["H", "2i", 0.374, 0.892, 0.1], ["H", "2i", 0.419, 0.628, 0.402], ["H", "2i", 0.4705, 0.0187, 0.6388], ["Co", "1a", 0, 0, 0], ["C", "2i", 0.1329, 0.6191, 0.1286], ["C", "2i", 0.1805, 0.6734, 0.9647], ["C", "2i", 0.1852, 0.0301, 0.5966], ["C", "2i", 0.1944, 0.8634, 0.7343], ["C", "2i", 0.2667, 0.5802, 0.8796], ["C", "2i", 0.3392, 0.1032, 0.6231], ["C", "2i", 0.3466, 0.3885, 0.9221], ["O", "2i", 0.0567, 0.7354, 0.1757], ["O", "2i", 0.1709, 0.4559, 0.216], ["O", "2i", 0.2759, 0.9839, 0.0786], ["O", "2i", 0.3192, 0.2889, 0.0593], ["O", "2i", 0.3323, 0.6638, 0.4542], ["O", "2i", 0.4341, 0.3366, 0.827]]}}, "measured": ["The calculation began from the structure of COD 8103274 (Zeitschrift für Kristallographie - New Crystal Structures 227, 59, 2012)."], "notes_on_the_results": {"notes": ["DFT reaches this structure both by itself and after a learned potential has taken the relaxation's first steps. No distortion of lower symmetry was looked for, except any that an order of spins or orbitals brings, so the crystal may be unstable against one.", "Another state ties with parallel spins, which are shown by convention.", "The lowest orders that were compared lie within 1 meV per magnetic atom of each other, so in this method the crystal would order only below about 10 K, if at all, unless other pairs of spins couple more strongly.", "Its volume ends 8% smaller than in the measured structure from which it began. The calculation leaves out thermal and zero-point expansion.", "The strongest bonds, judged by their lengths, form separate CoC₁₄O₁₀N₄H₁₈ and H₂O groups, and the shortest contact between those is H–O at 1.69 Å. Between atoms other than H it is O–O at 2.67 Å.", "The magnetic order is undecided, since the lowest states are too close to rank with confidence.", "The band gap is direct, at the zone-boundary point k = (0, 0.5, 0). Both edges of the gap belong to the minority spin. The conduction bands are as low at the zone-boundary point k = (0, 0.5, 0.5), to within 0.01 eV. Here k is in the reciprocal axes of the conventional cell."]}, "run_times": {"relaxation_and_ground_state": ["The learned potential PET-OMat, first guess at the structure, which DFT may not use (53 atoms): 39 s on 4 vCPUs (AMD EPYC).", "r²SCAN+rVV10 single point, 19 runs: from 6 s (53 atoms, 18 k-points, light settings) to 57 s (53 atoms, 96 k-points, spin-polarised) on 16 vCPUs (AMD EPYC), summing to 5.4 min.", "r²SCAN+rVV10 relaxation, 8 runs (spin-polarised): from 20 s (53 atoms, 24 k-points, 2 steps) to 67 s (53 atoms, 3×3×3 k-mesh, 15 steps) on 16 vCPUs (AMD EPYC), summing to 6.7 min.", "r²SCAN+rVV10 single point with band energies, 2 runs (53 atoms, 96 k-points, spin-polarised): 61 s (bands at 59 k-points) and 99 s (bands at 106 k-points) on 16 vCPUs.", "Together these used 4.0 vCPU-hours."]}}